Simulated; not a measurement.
{"formula": "Ti2PdZn3", "space_group": "Fmmm", "property": "relaxed structure and formation energy", "method": {"name": "r²SCAN", "program": "dft", "known_error": "On alloys and other crystals with few anions or none in our tests, it missed measured formation enthalpies by 0.05 eV per atom and volumes by 1.5% on average. Its competing phases and elements may have used any of our builds. Put on one zero, their energies agreed within 0.13 meV per atom in nine of ten, but about one magnetic run in fifty ended in another state."}, "notes": ["A learned potential took the relaxation's first steps, and DFT finished it. No distortion of lower symmetry was looked for, except any that an order of spins or orbitals brings, so the crystal may be unstable against one.", "The hull is built from a list of measured and predicted phases of these elements, in the same method. Most of those were relaxed by a learned potential and then loosely by DFT, which in a few left the potential's cell as it was.", "In our tests the cohesive energies of 22 transition metals missed by 0.4 eV per atom on average, and a compound carries its elements' errors in proportion.", "The states at the Fermi level are averaged over about 0.1 eV.", "A label such as Ti1 counts that element's sites, in the structure's order.", "The formation energy is relative to ω-Ti (lower in r²SCAN than its usual form), fcc Pd (ferromagnetic in r²SCAN, unlike the real metal; the moments lower that metal by about 10 meV per Pd atom) and hcp Zn.", "Our list of phases has no other structure of this formula, so none was compared."], "caution": "Some of these results are doubtful; see the notes after them.", "values": {"formation_energy_eV_per_atom": -0.353, "energy_above_hull_meV_per_atom": 54, "cohesive_energy_eV_per_atom": 3.33, "band_gap_eV": 0.0, "states_at_fermi_level_per_eV_per_atom": 0.69, "unenhanced_sommerfeld_coefficient_mJ_per_K2_per_mol_of_atoms": 1.63, "density_g_per_cm3": 7.43, "volume_Å3_per_atom": 14.84, "magnetic_order": "antiferromagnetic", "kind_of_order_is_decided_in_this_method": true, "net_moment_μB_per_formula_unit": 0.0, "dimensions_of_bonding": 3, "is_polar": false, "nearest_neighbours_Å": {"Zn–Zn": 2.47, "Pd–Zn": 2.54, "Ti–Ti": 2.62}, "neighbours": {"Ti1": "2 Ti at 2.72 Å, 4 Pd at 2.85 Å and 8 Zn (4 at 2.87 and 4 at 2.88 Å)", "Ti2": "2 Ti at 2.62 and 2.83 Å, 10 Zn (2 at 2.83 and 8 at 2.85 Å) and 2 Pd at 2.84 Å", "Pd": "5 Zn (1 at 2.54, 2 at 2.55 and 2 at 2.72 Å) and 6 Ti (2 at 2.84 and 4 at 2.85 Å)", "Zn1": "2 Zn at 2.47 Å, 3 Pd (1 at 2.54 and 2 at 2.72 Å) and 6 Ti (2 at 2.83 and 4 at 2.88 Å)", "Zn2": "4 Zn (2 at 2.47 and 2 at 2.72 Å), 1 Pd at 2.55 Å and 6 Ti (4 at 2.85 and 2 at 2.87 Å)"}, "shortest_distances_of_other_pairs_Å": {"Pd–Pd": 3.69}, "lowest_mixture_of_other_formulas": [{"formula": "TiZn2", "space_group": "P6_3/mmc", "share_of_atoms": 0.5, "formation_energy_eV_per_atom": -0.29, "structure_is_from": "the Materials Project"}, {"formula": "TiPdZn", "space_group": "P6_3/mmc", "share_of_atoms": 0.5, "formation_energy_eV_per_atom": -0.524, "structure_is_by_analogy": true}], "energy_above_that_mixture_meV_per_atom": 54}, "structure": {"cell": {"a": 5.448, "b": 8.699, "c": 15.03}, "sites": [["Ti", "8f", 0.25, 0.25, 0.25], ["Ti", "8g", 0.2405, 0, 0], ["Pd", "8i", 0, 0, 0.1673], ["Zn", "8i", 0, 0, 0.3365], ["Zn", "16m", 0, 0.2463, 0.418]], "relaxed_in": "r²SCAN", "before_relaxation": {"source": "a calculated one from the Alexandria database", "space_group": "Fmmm", "cell": {"a": 5.369, "b": 8.843, "c": 15.271}, "sites": [["Ti", "8f", 0.25, 0.25, 0.25], ["Ti", "8g", 0.2466, 0, 0], ["Pd", "8i", 0, 0, 0.1672], ["Zn", "8i", 0, 0, 0.336], ["Zn", "16m", 0, 0.2475, 0.4179]]}}, "notes_on_the_results": {"notes": ["The relaxed crystal is itself among the listed phases, one from Alexandria.", "Only some starts reach its moments, and DFT often gives such a metal moments that the real one lacks, so this one's may not be real.", "In its magnetic order, a distortion shifts atoms by up to 0.03 Å, which is averaged out in the structure that is given."]}, "run_times": {"relaxation_and_ground_state": ["The learned potential PET-MAD, first guess at the structure, which DFT may not use (12 atoms): 11 s on 4 vCPUs (Intel Xeon).", "r²SCAN single point, 6 runs (12 atoms): from 10 s (192 k-points, light settings) to 31 s (192 k-points, spin-polarised, light settings) on 4 vCPUs (AMD EPYC), summing to 1.9 min.", "r²SCAN single point, 12 runs (spin-polarised): from 17 s to 1.8 min (both of those: 24 atoms, 96 k-points, light settings) on 16 vCPUs (AMD EPYC), summing to 8.1 min.", "r²SCAN relaxation, 3 runs (spin-polarised): from 21 s (12 atoms, 240 k-points, 4 steps) to 2.1 min (24 atoms, 140 k-points, 10 steps) on 16 vCPUs (AMD EPYC), summing to 4.3 min.", "r²SCAN single point with band energies (24 atoms, 240 k-points, bands at 370 k-points, spin-polarised): 2.5 min on 16 vCPUs (AMD EPYC).", "Together these used 4.1 vCPU-hours."]}}